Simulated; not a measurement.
{"formula": "FeTh2S5", "space_group": "C2/c", "property": "orbital make-up of the electronic states", "method": {"name": "r²SCAN, with Löwdin's projections of the states", "program": "our DFT code", "known_error": "In our tests on 61 crystals, our DFT code and VASP agreed within 0.05 eV on a centre and 1 point on a share nine times in ten, but another choice of orbitals often changes a share by 10 to 60% of itself, and typically moves a centre by 0.1 eV, or by 0.3 for an early metal's d and 0.7 for a metal's p."}, "notes": ["Our DFT code projects the states on free atoms' orbitals, made orthogonal by Löwdin's method, and our own script averages over energy, so counts and shares are approximate.", "A shell's centre is the mean energy of the middle 80% of its filled states, over all its element's atoms, and its marks are the means around their 10% and 90% points. Its count includes its share of the bonds, so a formally empty shell has one too.", "Energies are from the valence-band top, and states are counted down to −12 eV, or −17 for Th 6d and S 3p. A shell may have gaps between its marks, so its centre is a mean and needn't be a level. Weight in a distant band can pull a mark far out, and the centre too.", "The shares of the highest filled and the lowest empty state are means over any states that are degenerate with them. Those within 0.3 eV can differ, since a flatter band nearby can outweigh that state.", "In reality the 5f states of Th are much changed by spin–orbit coupling and by correlation, which are left out, so their figures are only a rough guide.", "The rest of the states lies in shells that aren't named, such as most elements' outer s, or in no orbital, as between the atoms. Most metals' empty p shells aren't projected on, so their neighbours' counts and shares take in part of that weight.", "The d shell of Th is wide enough to take in part of the neighbours' states, so its weight in the filled states can be too high.", "The f shell of Th is empty in the free atom, so its count is mixed in from other states, and its weight in the filled states depends much on the projection.", "r²SCAN puts the empty f levels of Th too low, so their share of the lowest empty states can be too high.", "These states are calculated without spin–orbit coupling, which would split Th 5f and Th 6d.", "The remaining notes are on the crystal's structure and ground state.", "r²SCAN can choose the wrong magnetic order, or give one to a crystal that really has none."], "caution": "The crystal's structure or ground state is in some doubt; see the notes after the results.", "structure": {"cell": {"a": 15.027, "b": 6.45, "c": 7.192, "beta": 97.11}, "sites": [["Fe", "4c", 0.25, 0.25, 0], ["Th", "8f", 0.1066, 0.2221, 0.5776], ["S", "4e", 0, 0.0734, 0.25], ["S", "8f", 0.0914, 0.3729, 0.9331], ["S", "8f", 0.2211, 0.0733, 0.3103]], "relaxed_in": "r²SCAN", "starting_structure": "a calculated one from the Materials Project"}, "values": {"filled_shells": {"Fe 3d": {"electrons_per_atom": 6.3, "centre_eV": -3.17, "lower_mark_eV": -4.9, "upper_mark_eV": -0.4}, "Th 6d": {"electrons_per_atom": 2.2, "centre_eV": null, "lower_mark_eV": null, "upper_mark_eV": -2.0}, "Th 5f": {"electrons_per_atom": 0.6, "centre_eV": -2.35, "lower_mark_eV": -4.1, "upper_mark_eV": -1.0}, "S 3p": {"electrons_per_atom": 4.6, "centre_eV": -3.06, "lower_mark_eV": -5.0, "upper_mark_eV": -1.3}}, "shares_within_0.3_eV_of_the_valence_band_top_percent": {"Fe 3d": 75, "S 3p": 14, "Th 5f": 5, "Th 6d": 4, "the rest": 3}, "shares_within_0.3_eV_of_the_conduction_band_bottom_percent": {"Fe 3d": 78, "S 3p": 7, "Th 5f": 5, "Th 6d": 4, "the rest": 5}, "shares_of_the_highest_filled_state_percent": {"Fe 3d": 71, "S 3p": 19, "Th 5f": 5, "Th 6d": 4, "the rest": 2}, "shares_of_the_lowest_empty_state_percent": {"Fe 3d": 74, "Th 6d": 8, "S 3p": 6, "Th 5f": 6, "the rest": 5}}, "ground_state": {"method": "r²SCAN", "program": "our DFT code", "energy_above_hull_meV_per_atom": 20, "magnetic_order": "antiferromagnetic"}, "notes_on_the_results": {"notes": ["Part of Th 6d lies far down, among the s bands, which pull its lower mark down to −12.7 eV, and can pull its centre too, which comes out at −4.90 eV, so neither is given as a value.", "The remaining notes are on the crystal's structure and ground state.", "Without a U, the gap in r²SCAN of a compound with moments on an open d shell can be several times too narrow."]}, "run_times": {"this_property": ["Our DFT code, r²SCAN single point with density of states (16 atoms, 100 k-points, 800-point k-mesh for the density of states, spin-polarised): 4.8 min on 16 vCPUs (AMD EPYC)."]}}